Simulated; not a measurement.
{"formula": "C22H34Cu2I2O4S4", "space_group": "C2/m", "property": "point defect", "of": {"defect": "Cu vacancy"}, "method": {"name": "r²SCAN+rVV10 supercell at one k-point, searched from several starting structures in PBEsol, corrected for its size, and set against HSE06's band edges", "program": "VASP 6.6.1, with our DFT code for the band edges and the permittivity, and pydefect 0.10.1 for the correction"}, "notes": ["Charges from +3 to −1 were calculated, in a supercell of 136 atoms whose images lie 10.2 Å apart. There, at one mean-value k-point, away from Γ, VASP relaxed 13 defect structures with PBEsol, and then, with r²SCAN+rVV10, the best at each charge that the defect held. A relaxation stops, often at its first step in the second functional, once it is predicted to gain under 4 meV more in the first or 8 meV in the second, and that gain is counted. One that runs out of steps may have up to 50 meV left. The size correction (after Kumagai and Oba) uses a static permittivity of 3.4 to 3.9 by axis.", "The remaining notes are on the crystal's structure and ground state.", "r²SCAN binds monovalent Cu in halides too weakly against divalent Cu and the metal, by 0.3 to 0.5 eV for each Cu atom in our tests against measurement. So it makes the real CuCl, CuBr and CuI unstable, and halides with less Cu too stable.", "r²SCAN+rVV10 puts Cu's and Ag's filled d levels too high, so such a compound's gap is typically 0.6 to 1.1 eV too narrow, and can close."], "caution": "Some of these results are doubtful; see the notes after them.", "values": {"stable_charges": null, "transition_levels": null, "formation_energy_with_fermi_level_at_valence_band_top_eV": null, "formation_energy_with_fermi_level_in_mid_gap_eV": null}, "structure": {"cell": {"a": 8.159, "b": 18.673, "c": 9.286, "beta": 106.4}, "sites": [["Cu", "4i", 0.1692, 0, 0.5552], ["H", "4g", 0, 0.3685, 0], ["H", "8j", 0.0825, 0.1491, 0.1324], ["H", "8j", 0.0846, 0.3668, 0.7806], ["H", "8j", 0.102, 0.4439, 0.6772], ["H", "8j", 0.0769, 0.1559, 0.627], ["H", "8j", 0.1932, 0.1954, 0.0208], ["H", "8j", 0.2156, 0.2389, 0.3716], ["H", "8j", 0.159, 0.2628, 0.7567], ["H", "8j", 0.2095, 0.1305, 0.8027], ["C", "4g", 0, 0.4267, 0], ["C", "8j", 0.01, 0.4624, 0.8708], ["C", "8j", 0.0252, 0.418, 0.7414], ["C", "8j", 0.0806, 0.1972, 0.0637], ["C", "8j", 0.2361, 0.265, 0.272], ["C", "8j", 0.2087, 0.1578, 0.6984], ["O", "8j", 0.086, 0.2608, 0.1493], ["S", "8j", 0.1765, 0.3974, 0.4017], ["I", "4i", 0.0266, 0, 0.2598]], "relaxed_in": "r²SCAN+rVV10", "starting_structure": "a measured one from the Crystallography Open Database"}, "ground_state": {"method": "r²SCAN+rVV10", "program": "our DFT code", "energy_above_hull_meV_per_atom": 147, "magnetic_order": "none"}, "notes_on_the_results": {"notes": ["The band edges are HSE06's, by our DFT code, 3.6 eV apart. Aligned by the mean electrostatic potential, HSE06's valence-band top lies 0.68 eV below r²SCAN+rVV10's, and its conduction-band bottom 0.36 eV above r²SCAN+rVV10's, whose gap is 2.54 eV with the supercell's settings. These values leave out spin–orbit coupling, which narrows the ground state's gap by 0.05 eV. Unless it is said below, a deep level stays put while those edges move, so its depth changes by that edge's shift.", "The defect's levels aren't settled, since at a charge of +2 and 0 a run didn't finish or didn't settle.", "The study goes on without counting those runs of the defect, so none of the numbers below is settled. That leaves no calculated state at a charge of +2, though one there may be stable. It may lie far lower, so any formation energy below may be far too high, and any charge beyond those that were calculated is a guess. As the Fermi level rises through the gap, the defect's charge goes from 0 to −1. (0/−1) lies 0.36 eV above the valence-band top and 3.23 eV below the conduction-band bottom. At a charge of 0 the hole has a wide orbital made of the band's own states, so that hole's energy is counted from the valence-band top, and moves with it from r²SCAN to HSE06.", "At a charge of 0, with one unpaired electron and 33% of the atoms' spin on one Cu, its 2 nearest S (at first 2.27 Å away) move about 0.15 Å outwards, its nearest Cu (at first 2.66 Å away) moves about 0.05 Å inwards, and its 2 nearest I (at first 2.66 Å away) move about 0.1 Å outwards. At a charge of −1, its 2 nearest S (at first 2.27 Å away) move about 0.2 Å outwards, its nearest Cu (at first 2.66 Å away) moves about 0.05 Å outwards, and its 2 nearest I (at first 2.66 Å away) move about 0.05 Å outwards.", "Formation energy, not settled: −0.06 eV with the Fermi level in mid-gap (1.38 eV at the valence-band top and −1.85 eV at the conduction-band bottom), with a chemical potential, counted from the element at 0 K, of −0.64 eV for Cu, in equilibrium with elemental C, elemental S, solid CH₄ from the Materials Project and solid CuS₂ from the Materials Project. By these energies the crystal can't form from H₂, I₂ and O₂ at 1000 K and 1 bar (−0.71 eV for H, −1.06 eV for I and −1.10 eV for O), so, of the growths that its competing phases allow, the one that needs the least of those gases is taken, whether or not it is the best. Under the conditions that favour it least, it costs 0.14 eV more. Where the energy is below zero, the defect would form until it had moved the Fermi level. These energies put the crystal 147 meV per atom above its competing phases of other formulas, so it is taken as level with them, which narrows the chemical potentials' range or fixes them.", "At a charge of 0 the defect can capture an electron from the conduction-band bottom, which frees 3.23 eV. Its luminescence isn't settled, since its levels aren't, so these numbers are only for information. The atoms then move, by 2.4 amu^½ Å in mass-weighted distance, and give 0.11 eV to phonons, so the emission peaks at 3.12 eV. Of that relaxation, 0.04 eV is the correction for the cell's size, mostly for the ions' polarisation beyond it. The motion and its forces are only those within the cell. They relax too little within the cell for the phonons' energy to be told from noise, but by a classical estimate the band is 0.17 eV wide at half its height at 300 K. As it came, that energy is 52 meV, for a Huang–Rhys factor of 2.0, which is only for information. The two states' parabolas cross 23.0 eV up, which is the classical barrier to capture without light. Any error in HSE06's gap passes into these energies.", "At a charge of +2 and 0 at least one starting structure didn't settle, or rearranged the whole cell, and is left out."], "on_the_method": {"known_error": "This sort of defect wasn't checked systematically, but donors' levels deeper than 0.1 eV were 0.4 eV from measured ones on average, and anion vacancies' 0.6 eV; formation energies were 0.5 eV off for Schottky and Frenkel pairs, nearly all in halides, and a like calculation of neutral oxygen vacancies was 0.8 eV off."}}, "run_times": {"this_property": ["Our DFT code, r²SCAN single point, 2 runs (68 atoms): 10 s (20 k-points) and 17 s (60 k-points) on 16 vCPUs (AMD EPYC).", "Our DFT code, r²SCAN single point with band energies, 4 runs (68 atoms): from 12 s (20 k-points, bands at 10 k-points) to 24 s (20 k-points, bands at 31 k-points) on 16 vCPUs, summing to 70 s.", "Our DFT code, HSE06 single point with band energies (68 atoms, 20 k-points, bands at 1 k-point): 4.9 min on 32 vCPUs (Intel Xeon).", "Our DFT code, r²SCAN DFPT Γ-point phonons, permittivity and Born charges with their ground state (68 atoms, 24 k-points, further k-points of its own for the field's response): 6.0 min on 16 vCPUs (Intel Xeon).", "pydefect, finite-size charge corrections, 13 runs: 2 to 4 s each on 4 vCPUs, summing to 32 s.", "Its runs, timed or not, include those on the perfect crystal, and any on an element, but not those behind its hull of competing phases."]}}